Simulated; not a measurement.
{"formula": "Ba2MgB6O12", "space_group": "R-3", "property": "lattice thermal conductivity", "of": {"temperature_K": 600}, "method": {"name": "the phonons' Boltzmann equation with three-phonon, four-phonon and isotope scattering, and wave-like tunnelling between branches, on forces from r²SCAN", "program": "The DFT code, and phono3py 4.13, with our own scripts for the force constants, the four-phonon rates and the isotopes' scattering", "known_error": "In our test of r²SCAN near 300 K on 7 crystals with such strongly damped phonons, it was typically a factor of 1.4 from the measured value, and mostly too low. Our first tests had four-phonon rates from the quartic constants alone. With this record's method, on r²SCAN's or r²SCAN+rVV10's forces from the DFT code, 68 crystals' conductivities near 300 K lay a median of 12% above their measured values, and missed them by a factor of 1.3 on average. Most of those have no molecular ion."}, "notes": ["The conductivity is a mean over directions, for the perfect lattice as it is at 0 K, whether or not that survives to this temperature.", "The force constants were fitted to the forces in 68 randomly displaced supercells, with Born charges found by perturbation theory with r²SCAN.", "The strongest bonds set the cubic forces' share, which says little of a loosely held atom.", "The carriers' medians are weighted by the heat that each mode carries, and that of the free path needn't be the product of the other two. These medians follow whichever modes still carry the heat, so more scattering can raise them.", "Branches are counted from the lowest at each wavevector.", "The phonons' mesh has 225 wavevectors, and a listed mode's share of the heat is that of all its equivalent wavevectors together. The modes nearest Γ also stand for the longer waves that the mesh misses, so their shares, and those of the lowest frequencies, depend on the mesh.", "Tunnelling between branches is in the conductivity, and is left out of the shares of the heat and of the medians.", "The grains' walls are taken to scatter every phonon. The values by axis within one grain have the bulk crystal's tunnelling.", "An element's sites are numbered in the order in which the structure lists them.", "Wavevectors q are in the reciprocal axes of the conventional cell.", "The remaining notes are on the crystal's structure and ground state.", "The gap in r²SCAN is typically 20 to 30% too narrow, by our tests."], "caution": "Some of these results are doubtful; see the notes after them.", "structure": {"cell": {"a": 7.079, "c": 16.611}, "sites": [["Ba", "6c", 0, 0, 0.2114], ["Mg", "3a", 0, 0, 0], ["B", "18f", 0.0563, 0.2245, 0.5885], ["O", "18f", 0.005, 0.7674, 0.0794], ["O", "18f", 0.0534, 0.2153, 0.4113]], "relaxed_in": "r²SCAN", "starting_structure": "a measured one from the Crystallography Open Database"}, "values": {"conductivity_W_per_m_K": 1.7, "conductivity_by_axis_W_per_m_K": {"a": 1.9, "b": 1.9, "c": 1.4}, "isotopically_pure_conductivity_W_per_m_K": null, "conductivity_in_100_nm_grains_W_per_m_K": 1.5, "conductivity_by_axis_within_one_100_nm_grain_W_per_m_K": {"a": 1.7, "b": 1.7, "c": 1.1}, "frequency_below_which_heat_is_carried_in_100_nm_grains_cm-1": {"50%": 69, "90%": 184}, "percent_of_heat_by_the_lowest_three_branches_in_100_nm_grains": 75, "lattice_thermal_diffusivity_mm2_per_s": 0.58, "isochoric_heat_capacity_MJ_per_m3_K": 2.95, "heat_carriers": {"median_free_path_nm": 15, "median_speed_km_per_s": 3.1, "median_lifetime_ps": 3.4, "percent_of_heat_capacity_that_carries_half_the_heat": 0.59}, "frequency_below_which_heat_is_carried_cm-1": {"50%": 63, "90%": 179}, "percent_of_heat_by_frequency_cm-1": {"0 to 50": 39, "50 to 75": 37, "75 to 100": 5, "100 to 125": 3, "125 to 150": 4, "150 to 175": 2, "175 to 200": 4, "200 to 225": 1, "225 to 250": 0, "over 250": 5}, "percent_of_heat_by_branch": {"1": 26, "2": 26, "3": 27, "4": 1, "5": 1, "6": 2, "7 to 63": 17}, "modes_that_carry_the_most_heat": [{"branch": 3, "at": "q = (1/5, 0, 0)", "equivalent_wavevectors": 6, "frequency_cm-1": 72, "speed_km_per_s": 5.6, "lifetime_ps": 3.4, "percent_of_heat": 7.5}, {"branch": 3, "at": "q = (0, 0, 1/3)", "equivalent_wavevectors": 2, "frequency_cm-1": 30, "speed_km_per_s": 4.4, "lifetime_ps": 24, "percent_of_heat": 6.2}, {"branch": 2, "at": "q = (1/5, 0, 0)", "equivalent_wavevectors": 6, "frequency_cm-1": 45, "speed_km_per_s": 3.7, "lifetime_ps": 5.7, "percent_of_heat": 5.5}, {"branch": 3, "at": "q = (1/5, 0, 1/3)", "equivalent_wavevectors": 6, "frequency_cm-1": 70, "speed_km_per_s": 5.3, "lifetime_ps": 3.0, "percent_of_heat": 4.8}, {"branch": 2, "at": "q = (0, 1/5, 1/3)", "equivalent_wavevectors": 6, "frequency_cm-1": 43, "speed_km_per_s": 3.6, "lifetime_ps": 6.4, "percent_of_heat": 4.6}, {"branch": 3, "at": "q = (0, 1/5, 1/3)", "equivalent_wavevectors": 6, "frequency_cm-1": 74, "speed_km_per_s": 4.9, "lifetime_ps": 3.1, "percent_of_heat": 4.1}, {"branch": 1, "at": "q = (0, 1/5, 1/3)", "equivalent_wavevectors": 6, "frequency_cm-1": 33, "speed_km_per_s": 3.1, "lifetime_ps": 7.6, "percent_of_heat": 4.1}, {"branch": 1, "at": "q = (1/5, 0, 1/3)", "equivalent_wavevectors": 6, "frequency_cm-1": 35, "speed_km_per_s": 3.1, "lifetime_ps": 7.2, "percent_of_heat": 3.9}], "heat_capacity_weighted_anharmonic_linewidth_percent_of_frequency": 4.1, "cubic_forces_at_classical_thermal_displacements_percent_of_harmonic": 19, "four_phonon_percent_of_heat_carrying_phonons_scattering": 11, "tunnelling_percent_of_conductivity": 21}, "ground_state": {"method": "r²SCAN", "program": "dft", "energy_above_hull_meV_per_atom": 0, "magnetic_order": "none"}, "notes_on_the_results": {"notes": ["The isotopes' scattering is by Tamura's formula, with each atom's density of modes from our own sum over 15,873 wavevectors, in place of phono3py's widths.", "The four-phonon rates are our own sum of the golden rule. Beside the quartic constants, their amplitude has the cubic ones in second order, which cancel much of the quartic term where stiff bonds swing.", "Resonances, which the three-phonon rates already count, are subtracted from the four-phonon ones, and a rate that then falls below zero is set to zero.", "The isotopically pure conductivity isn't given, since it's sensitive to the four-phonon rates. A mode whose rate is set to zero may be left with hardly any scattering but the isotopes'.", "The mean conductivity may not be converged, since in the relaxation-time approximation it changes by 18% between a coarser mesh of phonons and this one.", "The conductivity along c may not be converged, since the mesh of phonons has no more wavevectors along c than the coarser one that checks it.", "The values along a and b are rough, since in the relaxation-time approximation they change by 31% between a coarser mesh of phonons and this one.", "The conductivity would be 10% higher without four-phonon scattering, and unchanged in the relaxation-time approximation.", "Our own correction for the longest sound waves, which phono3py's mesh samples poorly, gives 14% of the conductivity.", "Tunnelling isn't calculated again for the mean values without four-phonon scattering and in grains, but is held at 0.37 W/(m K).", "By the fitted force constants, the lowest optical mode at Γ is 97 cm⁻¹, moving the atoms mostly along c, with 98% of its kinetic energy on Ba; and the lowest mode of the waves that double the cell, at q = (0, 0, 3/2), is 49 cm⁻¹, moving the atoms mostly perpendicular to c, with 72% of its kinetic energy on Ba and 21% on O (12% on O2).", "At 600 K its phonons are strongly damped. Heat then also shifts their frequencies, which is left out, and can change the value by a third or more.", "A separate calculation of its harmonic spectrum, by frozen waves, found no imaginary mode at its own wavevectors."]}, "run_times": {"this_property": ["Drawing of randomly displaced supercells: 2 s on 4 vCPUs (AMD EPYC).", "r²SCAN single point, 48 runs: from 7 s (105 atoms, 2 k-points) to 16 s (105 atoms, 4 k-points) on 16 vCPUs (AMD EPYC), summing to 8.7 min.", "r²SCAN single point, 24 runs: from 13 s to 17 s (both of those: 63 atoms, 4 k-points) on 4 vCPUs (AMD EPYC), summing to 5.9 min.", "r²SCAN DFPT permittivity and Born charges with their ground state (21 atoms, 50 k-points, further k-points of its own for the field's response): 9 s on 16 vCPUs (AMD EPYC).", "phono3py and our own script, phonon Boltzmann transport with three-phonon scattering and randomly sampled four-phonon processes, after a fit of force constants to given forces (21 atoms, 225 three-phonon q-points): 12 min on 16 vCPUs (AMD EPYC).", "Together these used 5.9 vCPU-hours."]}}